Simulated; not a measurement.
{"formula": "MoSeS", "space_group": "P-3m1", "property": "point defect", "of": {"defect": "Tm on Mo's site"}, "method": {"name": "r²SCAN+rVV10 supercell at one k-point, searched from several starting structures in PBEsol, corrected for its size, and set against HSE06's band edges, with the 4f electrons of Tm held in the core, as many as Tm³⁺ has", "program": "VASP 6.6.1, with our DFT code for the band edges and the permittivity, and pydefect 0.10.1 for the correction", "known_error": "This sort of defect wasn't checked systematically, but donors' levels deeper than 0.1 eV were 0.4 eV from measured ones on average, and anion vacancies' 0.6 eV; any level at which the 4f shell of Tm gains or loses an electron is missing, and so is any charge that needs one; formation energies were 0.5 eV off for Schottky and Frenkel pairs, nearly all in halides, and a like calculation of neutral oxygen vacancies was 0.8 eV off."}, "notes": ["Charges from +1 to −1 were calculated, in a supercell of 54 atoms whose images lie 9.7 Å apart. There, at one mean-value k-point, away from Γ, VASP relaxed eleven defect structures with PBEsol, and then, with r²SCAN+rVV10, the best at each charge that the defect held. A relaxation stops, often at its first step in the second functional, once it is predicted to gain under 4 meV more in the first or 8 meV in the second, and that gain is counted. One that runs out of steps may have up to 50 meV left. The size correction (after Kumagai and Oba) uses a static permittivity of 6.1 to 15.8 by axis."], "caution": "Some of these results are doubtful; see the notes after them.", "structure": {"cell": {"a": 3.241, "c": 12.871}, "sites": [["Mo", "2c", 0, 0, 0.2375], ["Se", "2d", "1/3", "2/3", 0.3688], ["S", "2d", "1/3", "2/3", 0.1193]], "relaxed_in": "r²SCAN+rVV10", "starting_structure": "a calculated one from the Materials Project"}, "values": {"host_band_gap_eV": 1.29, "stable_charges": [0, -1], "further_charges_may_be_stable": true, "transition_levels": [{"charges": "0/-1", "above_valence_band_eV": 0.27, "below_conduction_band_eV": 1.02}], "formation_energy_with_fermi_level_at_valence_band_top_eV": {"+1": 3.92, "0": 3.44, "-1": 3.72}, "formation_energy_with_fermi_level_in_mid_gap_eV": null, "growth_for_these_energies": {"favours_the_defect": "most", "chemical_potentials_from_elements_at_0_K_eV": {"Tm": -5.51, "Mo": -2.27}, "in_equilibrium_with": ["the phases into which the crystal would decompose, in its place", "elemental Se", "solid MoS₂ from the Materials Project", "solid Mo₃Se₄S₂ from our own calculations", "solid Tm₂S₃ from the Materials Project"]}, "capture_of_a_carrier": {"charge_before": 0, "captures": "electron", "zero_phonon_line_eV": 1.02, "relaxation_energy_eV": 0.06, "mean_phonon_energy_meV": null, "huang_rhys_factor": null, "classical_barrier_to_nonradiative_capture_eV": null, "emission_peak_if_radiative_eV": 0.96, "emission_width_at_300_K_eV": 0.13}}, "ground_state": {"method": "r²SCAN+rVV10", "program": "our DFT code", "energy_above_hull_meV_per_atom": 16, "magnetic_order": "none"}, "notes_on_the_results": {"notes": ["Aligned by the mean electrostatic potential, HSE06's valence-band top lies 0.25 eV below r²SCAN+rVV10's, and its conduction-band bottom 0.19 eV above r²SCAN+rVV10's, whose gap is 0.86 eV with the supercell's settings. Unless it is said below, a deep level stays put while those edges move, so its depth changes by that edge's shift.", "No positive state was found to be stable in the gap (though the crossing (+1/0) lies only 0.48 eV inside the valence band).", "At a charge of −1, it has 3 S at 2.53 to 2.55 Å and 3 Se at 2.70 Å, where Mo had 3 S at 2.41 Å and 3 Se at 2.52 Å. At a charge of 0, with one unpaired electron and 67% of the atoms' spin on four Mo, it has 3 S at 2.54 Å and 3 Se at 2.69 Å, where Mo had 3 S at 2.41 Å and 3 Se at 2.52 Å.", "The competing phases have Tm only as trivalent, so a real phase with another valence could raise the defect's least cost. These energies put the crystal 16 meV per atom above its competing phases of other formulas, which is within the functional's error, so it is taken as level with them, which narrows the chemical potentials' range or fixes them.", "At a charge of 0 the defect can capture an electron from the conduction-band bottom, which frees 1.02 eV. The atoms then move, by 2.6 amu^½ Å in mass-weighted distance, and give 0.06 eV to phonons, so the emission peaks at 0.96 eV. They relax too little within the cell for the phonons' energy to be told from noise, but by a classical estimate the band is 0.13 eV wide at half its height at 300 K. As it came, that energy is 19 meV, for a Huang–Rhys factor of 3.1, which is only for information. The two states' parabolas cross 3.8 eV up, which is the classical barrier to capture without light. Any error in HSE06's gap passes into these energies. This isn't the light of a transition within Tm's own d or f shells, which wasn't calculated. With so little relaxation the barrier can't be told from noise either. In our tests in GaN, this method's emission peaks were 0.15 to 0.9 eV too low.", "The spin isn't settled, since with three unpaired electrons the charge of 0 lies only about 0.10 eV higher than with one; and with two unpaired electrons the charge of −1 lies only about 0.09 eV higher than with none. The 4f electrons of Tm are held in the core, so any band edge, level or trapping that they would bring is left out. Not every starting structure settled in the search for a distortion that traps a hole at a charge of −1, so a lower state at a charge of 0 may have been missed.", "These numbers aren't settled, and are only for information. In mid-gap the formation energy came out at 3.07 eV.", "At a charge of +1, where it isn't stable, the last carriers may be the band's own, which only so small a cell holds near the defect. No charge more negative than −1 was calculated, though it may reach one, so a level may be missing, and the formation energy too high. This Tm has three valence electrons fewer than the Mo that it replaces, so the defect could take electrons as far as a charge of −3, and may well have further acceptor levels. Each charge's spin was chosen at a k-point that splits degenerate levels, and in PBEsol unless another came close there, so a higher one may be the true one. Only the nearest neighbours are listed, so longer bonds may be left out.", "The remaining notes are on the crystal's structure and ground state.", "At its size, the gap in r²SCAN+rVV10 is typically 20 to 40% too narrow, by our tests, and can be under half the real one."]}, "run_times": {"this_property": ["Our DFT code, r²SCAN single point, 2 runs (6 atoms): 4 s (98 k-points) and 16 s (432 k-points) on 4 vCPUs.", "Our DFT code, r²SCAN single point with band energies, 4 runs (6 atoms, 225 k-points): from 3 s (bands at 21 k-points) to 8 s (bands at 31 k-points) on 4 vCPUs, summing to 25 s.", "Our DFT code, HSE06 single point with band energies (6 atoms, 225 k-points, bands at 3 k-points): 1.7 min on 16 vCPUs (Intel Xeon).", "Our DFT code, HSE06 single point (6 atoms, 225 k-points): 18 s on 16 vCPUs (AMD EPYC).", "Our DFT code, r²SCAN DFPT Γ-point phonons, permittivity and Born charges with their ground state (6 atoms, 225 k-points, further k-points of its own for the field's response): 49 s on 4 vCPUs (Intel Xeon 6975P-C).", "pydefect, finite-size charge corrections, 15 runs: 2 to 5 s each on 4 vCPUs, summing to 50 s.", "Its runs, timed or not, include those on the perfect crystal, and any on an element, but not those behind its hull of competing phases."]}}